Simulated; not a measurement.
{"formula": "Y6Ge2PTe3", "space_group": "C2/m", "property": "optical response and colour of a metal", "method": {"name": "r²SCAN+rVV10", "program": "dft", "known_error": "In our tests on 21 metals, its reflectance near 633 nm missed the measured one by 4 percentage points in the median, but by 19 to 28 in copper, TiN and AuAl₂, and in an earlier test by 38 in VN."}, "notes": ["The spectrum is that of independent particles, without local fields or spin–orbit coupling. The free electrons' damping isn't calculated, but taken as 0.1 eV. The transitions between bands are smeared by 0.1 eV, and their lifetimes, which would smooth peaks and dips, are left out.", "A reflectance is a flat surface's at normal incidence, and the colour is that of its mirror reflection in daylight. They and ε are means over polarisations. The film is free-standing and has that mean ε, and the sunlight is AM1.5G. The sphere is far smaller than the wavelength, and a value for a range is a mean over photon energy.", "The lowest plasmon is taken as the first energy at which ε₁ rises through zero with an ε₂ under 2, or under 5 if that zero is sharp. The strongest peak of energy loss can lie far higher."], "values": {"unscreened_plasma_energy_of_free_electrons_eV": 3.0, "least_unscreened_plasma_energy_over_polarisations_eV": 2.64, "polarisation_of_plasmon_and_onset": "in the direction in which the crystal conducts best", "lowest_plasmon_eV": 0.79, "interband_onset_eV": 0.75, "width_of_clear_window_above_plasmon_eV": 0.0, "reflectance_percent": {"450 nm": 32, "550 nm": 34, "633 nm": 37, "650 nm": 37}, "permittivity_at_633_nm": {"ε1": 7.0, "ε2": 10}, "interband_ε2": {"0.5 eV": 1.3, "0.75 eV": 0.74, "1 eV": 1.7, "1.25 eV": 6.3, "1.5 eV": 11, "2 eV": 9.8, "3 eV": 8.4, "5 eV": 10}, "colour_CIELAB": {"L*": 65, "a*": 2, "b*": 2, "C*": 3}, "sunlight_absorbed_by_an_opaque_piece_percent": 64, "daylight_through_a_10_nm_film_percent": 43, "width_of_hyperbolic_range_eV": 0.0, "absorption_of_a_small_sphere_in_water_um2_per_um3": {"400 to 700 nm": 13, "700 to 1350 nm": 4.4}, "mean_interband_ε2_from_800_to_2500_nm": 4.0}, "structure": {"cell": {"a": 18.573, "b": 4.196, "c": 8.541, "beta": 104.77}, "sites": [["Y", "4i", 0.1588, 0, 0.0996], ["Y", "4i", 0.1732, 0, 0.5658], ["Y", "4i", 0.4925, 0, 0.7698], ["Ge", "4i", 0.3342, 0, 0.6689], ["P", "2a", 0, 0, 0], ["Te", "2c", 0, 0, 0.5], ["Te", "4i", 0.334, 0, 0.1663]], "relaxed_in": "r²SCAN+rVV10", "starting_structure": "a calculated one from the Alexandria database"}, "ground_state": {"method": "r²SCAN+rVV10", "program": "dft", "energy_above_hull_meV_per_atom": 1, "magnetic_order": "none"}, "notes_on_the_results": {"notes": ["The free electrons' plasma energy is 3.00 eV (3.2 along b, 3.1 at 52° from c and 2.6 at 37° from a). The plasmon is given for light polarised in the direction in which the crystal conducts best. With the transitions between bands, the lowest plasmon lies at 0.79 eV, where that polarisation's ε₁ rises through zero and ε₂, with the free electrons' part, is 3.3. With such a loss a zero counts only if its width is under a fifth of its energy, and this one's width is 0.14 eV, which depends on the assumed damping.", "Up to 8 eV, the mean ε₂ of the transitions between bands has local peaks of 11 at 1.6 eV and 10 at 5.0 eV. For light polarised in the direction in which the crystal conducts best, the ε₂ of the transitions between bands first reaches 1 at 0.75 eV. It is over 1 at the plasmon, so no clear window, in which it would stay under 1, opens there.", "At 633 nm, depending on the polarisation, the reflectance runs from 35 to 38%, a contrast of 2 points by the unrounded values.", "Between 0.5 and 5 eV, a small sphere of it in water absorbs with its most prominent peak at 0.74 eV, where its cross-section for each volume is 17 μm² per μm³ and ε is −4.4 + 3.3i for the polarisation that absorbs most. By 5 eV that cross-section has risen further, to 40. The sphere's plasmon needs ε₁ near −3.5 and a small ε₂.", "From 5.45 eV to 6.11 eV, ε₁ is negative for one polarisation and positive for another, and that is the widest of several such stretches. But to count as hyperbolic it has to be larger in size than ε₂ in both, and no such range is 0.05 eV wide. Within that stretch it comes nearest at 5.59 eV, where ε is −0.82 + 10i along b and 0.67 + 8.2i at 33° from c."]}, "run_times": {"this_property": ["r²SCAN+rVV10 single point with independent-particle optics (12 atoms, 192 k-points, 96-point k-mesh for the optics, 194 bands, k·p interpolation between the k-points): 52 s on 16 vCPUs (AMD EPYC)."]}}